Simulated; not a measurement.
{"formula": "Na", "space_group": "Im-3m", "property": "sound speeds, the Debye temperature, and rough estimates of the thermal conductivity", "method": {"name": "Christoffel's equation for sound, starting from the crystal as relaxed in optB86b-vdW", "program": "VASP 6.6.1", "run_in": "optB86b-vdW", "by_quantity": ["Debye temperature, longitudinal speed of sound, transverse speed of sound: optB86b-vdW, from the elastic constants"], "in_general": "The elastic constants, from strained cells in the ground state's own method, give the speeds and the Debye temperature. Cahill's model gives the conductivity of a glass, and Slack's formula a rough one for the crystal, with no scattering calculated and the anharmonicity guessed from Poisson's ratio. In our test on 51 measured crystals, with r²SCAN's elastic constants, Slack's was typically off by a factor of 2.6, either way. The ground state's own program gives the stresses. Our own scripts fit the elastic constants to them, and apply the published formulas."}, "structure": {"cell": {"a": 4.182}, "sites": [["Na", "2a", 0, 0, 0]], "relaxed_in": "optB86b-vdW", "starting_structure": "a measured one from the Crystallography Open Database"}, "values": {"longitudinal_sound_speed_of_a_polycrystal_in_km/s": 3.31, "shear_sound_speed_of_a_polycrystal_in_km/s": 1.64, "Debye_mean_of_the_sound_speeds_in_km/s": 1.69, "highest_sound_speed_in_any_direction_in_km/s": 3.92, "lowest_sound_speed_in_any_direction_in_km/s": 0.83, "acoustic_impedance_of_a_polycrystal_in_MRayl": 3.5, "Debye_temperature_from_the_elastic_constants_in_K": 152, "least_lattice_thermal_conductivity_at_300_K_by_Cahill's_model_in_W/(m_K)": 0.32, "lattice_thermal_conductivity_at_300_K_by_Slack's_formula_in_W/(m_K)": null}, "notes_on_the_results": {"notes": ["Sound, from the elastic constants by VASP's optB86b-vdW: in a polycrystal 3.31 km/s lengthwise and 1.64 in shear, from a bulk modulus of 7.7 GPa, a shear modulus of 2.8 GPa and a density of 1.04 g/cm³. Its acoustic impedance is 3.5 MRayl.", "The three waves' speeds in km/s are 2.88, 2.45 and 2.45 along a. Over all directions they range from 0.83 to 3.92.", "Debye temperature: 152 K, from a mean speed of 1.69 km/s, which is over the single crystal's directions and weights the slowest waves most.", "Cahill's model gives 0.32 W/(m K) at 300 K for the conductivity that its lattice would have as a glass, which is roughly the least that it could have.", "In optB86b-vdW it is a metal, whose electrons carry and scatter heat, so Slack's estimate is left out."]}, "run_times": {"this_calculation": ["The learned potential PET-OMat, finite-difference Hessian to precondition DFT's relaxation, 2 runs (1 atom): 1 s each on 4 vCPUs.", "VASP, optB86b-vdW relaxation in a fixed cell for the elastic constants, 2 runs (1 atom, 23×23×23 k-mesh, 1 step): 2.7 to 3.0 min each on 4 vCPUs (Intel Xeon).", "Together these used 23 vCPU-minutes."]}}